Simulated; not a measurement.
{"material": "amorphous SiO₂/largely crystalline HfO₂ with an oxide layer of 75% V and 25% Sn", "family": "dipole layers between amorphous silica and largely crystalline hafnia", "design": {"dopant": "Sn", "codopant": "V", "share": 75}, "added_cations_1e14_per_cm2": {"Sn": 1.81, "V": 5.44}, "method": "Learned potentials made this structure. NEP89 quenched the two films, and PET-MAD relaxed them, and then, with every mass set to 25 u, melted the middle of the stack at 5000 K, held it at 3200 K for 4.5 ps, cooled it to 1400 K in 9 ps and then to 100 K, and relaxed it. r²SCAN at 500 eV (PAW, Γ point, dipole correction) then relaxed it for up to 12 steps, towards 0.12 eV/Å. Atoms tagged 0 stayed where the potentials put them, and those tagged 2 moved as one body. The undoped stacks' and crystalline oxides' values were calculated beforehand in the DFT code, with the same PAW files. A threshold shift is the vacuum step of a blank, which is the same stack with a layer of HfO₂, less this stack's.", "check_against_measurements": "This method missed its check: for six elements, differences between mean shifts were 0.32 V off, where 0.25 was allowed and predicting no change gives 0.44. That supports a large change's direction, and not its size. The other quantities are unchecked. No measured shift was compared for Sn. No measured shift was compared for V.", "limits": "There is no silicon channel, gate metal or fixed charge, and the layer was put at the interface by hand. The potentials have no explicit long-range electrostatics. PET-MAD's energies favour large dipoles more than r²SCAN's do, so it probably exaggerates differences between layers. The slab's free faces can set its gap. The melt's height is fixed by an assumed volume for each oxide, which the added thickness mostly repeats.", "note": "This is one small glass. Its step scatters from glass to glass by 0.6 to 1.2 V, depending on the layer, so only the mean of many is a prediction. A state's shares are as the DFT code divides it among the atoms, and another division would give other shares.", "zero_of_the_shifts": "The blank only adds HfO₂ to HfO₂, which should shift nothing, yet its vacuum step lies 0.26 ± 0.05 V from that of the stack with no layer, for an unknown cause. So the zero of these shifts is unsure by about that much, and those from the blank were mostly more negative than the measured ones. This layer's mean shift is negative from the blank and positive from the stack with no layer, so the calculation doesn't show which way it moves a threshold.", "threshold_shift_of_all_cells_V": {"mean": -0.144, "standard_error": 0.078, "cells": 119, "mean_from_the_stack_with_no_layer": 0.134}, "r2SCAN": {"vacuum_step_hafnia_less_silica_eV": -2.517, "slab_gap_eV": 0.238, "highest_filled_state_shares": {"O": 0.96, "Si": 0.04, "Hf": 0.0, "Sn": 0.0, "V": 0.0}, "lowest_empty_state_shares": {"O": 0.25, "Si": 0.0, "Hf": 0.01, "Sn": 0.0, "V": 0.74}, "threshold_shift_V": 1.633, "largest_force_left_eV_per_angstrom": 0.094, "dopants": {"Sn": {"effective_coordination_number": 4.86, "oxygen_bond_angstrom": 2.025, "share_of_its_oxygens_on_Si": 0.6, "share_of_its_oxygens_on_Hf": 0.0}, "V": {"effective_coordination_number": 3.75, "oxygen_bond_angstrom": 1.715, "share_of_its_oxygens_on_Si": 0.27, "share_of_its_oxygens_on_Hf": 0.27}}, "Si_O_Si_bridges": 42, "oxygens_on_one_Si": 12, "O_O_bonds": 0}, "structure_from_the_learned_potentials": {"cell_angstrom": [10.5, 10.5, 30.0], "elements": "O Si O O O O Si O O O Si O O Si O O Si Si Si O O Si O O O Si Si O Si O O O Si O O Si Si O O Si O Si O Si O O O O Si Si O O Si O O Si O O Si O O O O O O O Si O O O Si O O O Hf O O O O O Hf O O Hf O O Hf O O O Hf O O O Hf O O O Hf O Hf O O O O O O O O O O O Hf O O Hf Hf Hf O O Hf O O Hf Hf Hf Hf Hf Hf Hf O O O Hf Hf Hf O O O O O O Hf O O Sn Sn O O O O V O O V O O O O V O O O O O O V V O V O", "tags": "010010001011001101110100101100110100100110001000000100100001011101101111112212221112112212212112212111222112122222112122222121222111111121111212111111111111111111111111111", "positions_angstrom": [[7.891, 5.193, 6.475], [9.28, 1.865, 10.644], [6.822, 0.282, 8.205], [1.609, 0.13, 8.156], [4.075, 2.774, 9.941], [0.536, 1.276, 6.034], [8.693, 3.921, 7.139], [8.406, 7.182, 8.176], [1.9, 1.606, 10.387], [0.491, 7.145, 8.069], [9.173, 4.717, 10.219], [7.817, 1.827, 10.001], [2.058, 3.404, 5.525], [9.74, 7.282, 9.115], [10.213, 5.911, 9.979], [6.864, 9.024, 10.236], [4.563, 2.6, 8.414], [0.049, 0.803, 15.997], [3.894, 9.179, 10.822], [2.284, 3.871, 11.671], [5.439, 8.671, 7.908], [2.583, 0.384, 12.801], [3.94, 5.146, 5.386], [1.858, 6.798, 5.796], [3.418, 8.012, 9.836], [4.308, 0.776, 6.085], [3.109, 5.24, 11.944], [1.469, 1.104, 19.06], [6.03, 9.64, 9.059], [7.02, 7.79, 6.002], [3.231, 7.477, 16.522], [4.132, 4.674, 13.206], [7.302, 1.797, 8.471], [9.212, 8.163, 10.319], [4.41, 7.724, 5.641], [0.564, 7.515, 6.472], [10.136, 8.631, 15.001], [9.622, 7.086, 5.844], [4.414, 2.258, 5.336], [9.979, 0.423, 13.284], [9.219, 0.961, 11.993], [1.221, 1.483, 8.958], [6.127, 2.892, 8.512], [3.434, 6.524, 6.122], [9.738, 9.316, 13.593], [3.928, 3.719, 7.459], [5.436, 10.142, 5.728], [4.317, 1.161, 7.677], [8.194, 6.815, 6.596], [3.628, 3.622, 5.87], [8.135, 2.38, 7.187], [2.63, 9.778, 11.644], [0.884, 2.815, 6.454], [3.536, 6.479, 7.732], [10.172, 1.315, 9.399], [1.424, 10.497, 6.534], [8.848, 4.271, 8.7], [2.868, 0.084, 5.797], [5.616, 8.594, 6.292], [9.716, 3.392, 11.004], [0.703, 9.109, 6.215], [7.854, 5.302, 10.928], [9.623, 1.164, 14.706], [4.722, 10.239, 9.915], [10.112, 3.799, 6.366], [3.631, 5.591, 10.469], [4.143, 6.648, 9.296], [1.507, 2.741, 7.971], [5.735, 6.584, 9.484], [9.751, 4.733, 14.593], [2.988, 2.542, 11.086], [2.375, 6.487, 12.679], [3.157, 10.442, 14.297], [4.788, 9.098, 18.991], [10.109, 0.719, 23.134], [8.362, 10.103, 22.847], [6.522, 6.248, 20.952], [6.61, 9.781, 24.659], [8.36, 7.379, 22.655], [8.357, 2.13, 22.648], [3.097, 10.295, 19.27], [9.034, 8.681, 18.599], [3.149, 0.998, 20.985], [4.858, 8.634, 24.236], [10.099, 5.386, 17.187], [6.325, 9.356, 14.291], [1.358, 8.635, 24.24], [1.358, 4.857, 22.85], [1.479, 3.814, 18.94], [4.858, 10.104, 22.845], [8.358, 3.381, 24.234], [10.079, 8.846, 20.797], [8.359, 4.854, 22.848], [10.173, 1.031, 20.957], [6.614, 4.987, 19.384], [3.11, 2.088, 24.603], [3.113, 7.34, 24.612], [6.645, 3.526, 20.823], [6.609, 5.968, 23.139], [3.285, 6.25, 20.98], [10.225, 10.427, 19.181], [8.244, 0.861, 19.273], [4.856, 4.856, 22.848], [6.605, 7.34, 24.607], [6.608, 2.089, 24.602], [4.861, 1.155, 19.037], [10.16, 3.508, 20.676], [4.855, 7.381, 22.652], [9.94, 6.234, 20.795], [4.856, 2.13, 22.648], [10.105, 2.087, 24.606], [1.358, 10.105, 22.847], [3.108, 0.719, 23.133], [1.355, 7.383, 22.657], [1.875, 5.123, 15.356], [8.439, 7.69, 20.488], [8.36, 8.633, 24.238], [1.395, 2.402, 20.55], [3.107, 9.781, 24.66], [1.355, 2.132, 22.65], [4.857, 3.381, 24.234], [10.11, 9.78, 24.663], [10.106, 7.338, 24.616], [10.292, 4.944, 19.167], [10.108, 5.971, 23.142], [1.324, 7.779, 20.508], [1.357, 3.383, 24.236], [6.61, 0.718, 23.132], [3.107, 5.971, 23.14], [6.42, 10.402, 19.307], [1.454, 6.307, 19.149], [3.111, 3.564, 20.868], [6.714, 8.81, 20.578], [8.394, 2.425, 20.543], [3.09, 4.983, 19.428], [4.868, 2.445, 20.584], [6.608, 4.529, 24.661], [4.877, 3.954, 19.054], [3.101, 8.792, 20.794], [1.384, 9.135, 18.97], [4.704, 6.416, 18.693], [10.108, 4.528, 24.664], [4.842, 7.722, 20.504], [3.106, 4.529, 24.663], [8.882, 8.062, 15.905], [2.691, 6.818, 14.6], [7.323, 7.18, 10.654], [3.374, 0.212, 17.062], [7.737, 6.704, 18.715], [6.331, 7.213, 16.688], [0.618, 7.314, 14.874], [4.748, 3.992, 14.723], [4.573, 5.091, 16.217], [6.282, 3.782, 14.556], [5.752, 8.142, 13.439], [0.492, 9.716, 15.833], [3.48, 1.673, 12.376], [7.026, 7.305, 12.664], [7.039, 9.551, 17.428], [0.183, 5.532, 15.577], [4.098, 2.425, 15.349], [1.045, 0.733, 13.054], [6.48, 1.019, 21.05], [8.348, 4.021, 19.038], [4.662, 7.121, 14.524], [9.908, 0.921, 17.421], [7.879, 8.132, 17.353], [3.081, 1.04, 15.684], [1.468, 1.649, 15.817], [4.724, 6.694, 16.852], [4.775, 8.636, 12.086]]}, "structure_after_r2SCAN": {"cell_angstrom": [10.5, 10.5, 30.0], "elements": "O Si O O O O Si O O O Si O O Si O O Si Si Si O O Si O O O Si Si O Si O O O Si O O Si Si O O Si O Si O Si O O O O Si Si O O Si O O Si O O Si O O O O O O O Si O O O Si O O O Hf O O O O O Hf O O Hf O O Hf O O O Hf O O O Hf O O O Hf O Hf O O O O O O O O O O O Hf O O Hf Hf Hf O O Hf O O Hf Hf Hf Hf Hf Hf Hf O O O Hf Hf Hf O O O O O O Hf O O Sn Sn O O O O V O O V O O O O V O O O O O O V V O V O", "tags": "010010001011001101110100101100110100100110001000000100100001011101101111112212221112112212212112212111222112122222112122222121222111111121111212111111111111111111111111111", "positions_angstrom": [[7.891, 5.193, 6.475], [9.277, 1.901, 10.589], [6.822, 0.282, 8.205], [1.609, 0.13, 8.156], [4.076, 2.779, 9.938], [0.536, 1.276, 6.034], [8.693, 3.921, 7.139], [8.406, 7.182, 8.176], [1.875, 1.639, 10.4], [0.491, 7.145, 8.069], [9.176, 4.731, 10.211], [7.801, 1.864, 9.996], [2.058, 3.404, 5.525], [9.74, 7.282, 9.115], [10.223, 5.918, 9.98], [6.862, 9.041, 10.246], [4.563, 2.6, 8.414], [0.155, 0.871, 15.778], [3.899, 9.156, 10.778], [2.364, 3.877, 11.75], [5.439, 8.671, 7.908], [2.608, 0.372, 12.715], [3.94, 5.146, 5.386], [1.858, 6.798, 5.796], [3.42, 7.986, 9.816], [4.308, 0.776, 6.085], [3.192, 5.261, 11.885], [1.568, 1.463, 18.863], [6.03, 9.64, 9.059], [7.02, 7.79, 6.002], [3.248, 7.509, 16.412], [4.312, 4.822, 13.108], [7.302, 1.797, 8.471], [9.226, 8.18, 10.314], [4.41, 7.724, 5.641], [0.564, 7.515, 6.472], [10.242, 8.684, 14.841], [9.622, 7.086, 5.844], [4.414, 2.258, 5.336], [10.016, 0.422, 13.141], [9.222, 0.945, 11.888], [1.221, 1.483, 8.958], [6.127, 2.892, 8.512], [3.434, 6.524, 6.122], [9.822, 9.314, 13.424], [3.928, 3.719, 7.459], [5.436, 10.142, 5.728], [4.317, 1.161, 7.677], [8.194, 6.815, 6.596], [3.628, 3.622, 5.87], [8.135, 2.38, 7.187], [2.626, 9.73, 11.602], [0.884, 2.815, 6.454], [3.536, 6.479, 7.732], [10.16, 1.34, 9.353], [1.424, 10.497, 6.534], [8.848, 4.271, 8.7], [2.868, 0.084, 5.797], [5.616, 8.594, 6.292], [9.724, 3.407, 10.996], [0.703, 9.109, 6.215], [7.868, 5.328, 10.931], [9.647, 1.172, 14.547], [4.713, 10.239, 9.901], [10.112, 3.799, 6.366], [3.631, 5.544, 10.381], [4.162, 6.638, 9.258], [1.507, 2.741, 7.971], [5.748, 6.596, 9.507], [9.938, 4.638, 14.416], [2.996, 2.553, 11.076], [2.481, 6.546, 12.582], [3.207, 10.441, 14.209], [4.9, 9.464, 18.792], [10.211, 1.148, 22.912], [8.464, 10.532, 22.625], [6.621, 6.644, 20.731], [6.712, 10.21, 24.437], [8.462, 7.809, 22.433], [8.459, 2.559, 22.425], [3.2, 10.651, 19.087], [9.156, 9.014, 18.421], [3.26, 1.405, 20.771], [4.96, 9.063, 24.014], [10.211, 5.537, 16.939], [6.438, 9.554, 14.116], [1.46, 9.064, 24.018], [1.46, 5.286, 22.627], [1.574, 4.181, 18.72], [4.96, 10.533, 22.622], [8.46, 3.81, 24.011], [10.19, 9.241, 20.619], [8.461, 5.284, 22.625], [10.261, 1.442, 20.75], [6.701, 5.348, 19.178], [3.212, 2.517, 24.381], [3.215, 7.769, 24.39], [6.733, 3.926, 20.621], [6.711, 6.398, 22.916], [3.377, 6.651, 20.74], [10.33, 10.772, 19.012], [8.354, 1.241, 19.046], [4.958, 5.285, 22.626], [6.707, 7.77, 24.385], [6.71, 2.518, 24.379], [4.964, 1.521, 18.811], [10.256, 3.904, 20.46], [4.957, 7.81, 22.43], [10.04, 6.628, 20.59], [4.958, 2.559, 22.425], [10.207, 2.516, 24.384], [1.46, 10.534, 22.624], [3.21, 1.148, 22.91], [1.457, 7.812, 22.435], [2.049, 5.156, 15.176], [8.552, 8.081, 20.286], [8.462, 9.062, 24.016], [1.493, 2.792, 20.326], [3.209, 10.21, 24.438], [1.457, 2.561, 22.428], [4.959, 3.81, 24.011], [10.212, 10.209, 24.441], [10.208, 7.767, 24.393], [10.381, 5.307, 18.958], [10.21, 6.4, 22.919], [1.428, 8.146, 20.29], [1.459, 3.812, 24.013], [6.712, 1.147, 22.91], [3.209, 6.4, 22.918], [6.533, 10.779, 19.076], [1.525, 6.667, 18.935], [3.201, 3.964, 20.649], [6.833, 9.204, 20.359], [8.481, 2.809, 20.316], [3.178, 5.36, 19.2], [4.958, 2.827, 20.353], [6.71, 4.958, 24.439], [4.966, 4.311, 18.85], [3.209, 9.175, 20.589], [1.489, 9.492, 18.774], [4.847, 6.751, 18.459], [10.21, 4.957, 24.441], [4.956, 8.097, 20.278], [3.208, 4.958, 24.441], [8.968, 8.223, 15.762], [2.77, 6.92, 14.48], [7.359, 7.201, 10.615], [3.467, 0.398, 16.901], [7.874, 7.043, 18.511], [6.432, 7.519, 16.501], [0.682, 7.341, 14.706], [4.925, 4.081, 14.587], [4.864, 5.228, 16.058], [6.436, 3.791, 14.358], [5.859, 8.276, 13.366], [0.615, 9.786, 15.638], [3.526, 1.644, 12.321], [7.111, 7.384, 12.649], [7.157, 9.869, 17.224], [0.338, 5.522, 15.349], [4.197, 2.553, 15.182], [1.084, 0.756, 12.958], [6.592, 1.425, 20.813], [8.43, 4.374, 18.828], [4.75, 7.317, 14.521], [10.039, 1.078, 17.196], [7.979, 8.435, 17.191], [3.182, 1.155, 15.49], [1.561, 1.735, 15.567], [4.869, 6.88, 16.586], [4.793, 8.621, 12.042]]}, "run_times": ["melt and quench of 2 cells with the learned potential PET-MAD, 64 runs (171 atoms): 2,137 to 6,844 s each on 4 vCPUs (AMD EPYC, Intel Xeon).", "r²SCAN relaxation, 128 runs (171 atoms): 112 to 1,856 s each on 16 vCPUs (AMD EPYC, Intel Xeon).", "HSE06 single point, 4 runs (171 atoms): 634 to 1,281 s each on 16 vCPUs (AMD EPYC, Intel Xeon)."]}